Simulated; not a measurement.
{"formula": "Cs2GeSe2S", "space_group": "C2/m", "property": "electric field gradients and quadrupole couplings", "method": {"name": "r²SCAN+rVV10", "program": "dft", "known_error": "In our tests on 74 crystals, 83 quadrupole couplings of various elements lay typically 10% from the measured ones, and within 25% four times in five, though small ones can be far off."}, "notes": ["The gradients are for atoms at rest. Vzz is the tensor's principal value of largest size. A coupling is the size of eQVzz/h, for the isotope's tabulated quadrupole moment Q (Stone, IAEA, INDC(NDS)-0833, 2021). A site's number counts its element's sites in the structure's order.", "The remaining notes are on the crystal's structure and ground state.", "The gap in r²SCAN+rVV10 is typically 20 to 30% too narrow, by our tests."], "caution": "Some of these results are doubtful; see the notes after them.", "structure": {"cell": {"a": 14.146, "b": 7.319, "c": 10.244, "beta": 125.42}, "sites": [["Cs", "4i", 0.0806, 0, 0.3503], ["Cs", "4i", 0.291, 0, 0.1779], ["Ge", "4i", 0.388, 0, 0.8215], ["Se", "4i", 0.2066, 0, 0.7696], ["Se", "4i", 0.3964, 0, 0.6044], ["S", "4g", 0, 0.2703, 0]], "relaxed_in": "r²SCAN+rVV10", "starting_structure": "a calculated one from the Open Quantum Materials Database"}, "values": {"sites": {"Cs1": {"Vzz_1e21_V_per_m2": 7.59, "asymmetry": 0.15, "isotope": "133Cs", "quadrupole_coupling_size_MHz": 0.629, "highest_NQR_line_MHz": 0.135}, "Cs2": {"Vzz_1e21_V_per_m2": 5.32, "asymmetry": 0.36, "isotope": "133Cs", "quadrupole_coupling_size_MHz": 0.442, "highest_NQR_line_MHz": 0.093}, "Ge": {"Vzz_1e21_V_per_m2": -7.93, "asymmetry": 0.85, "isotope": "73Ge", "quadrupole_coupling_size_MHz": 37.6, "highest_NQR_line_MHz": 5.88}, "Se1": {"Vzz_1e21_V_per_m2": 38.7, "asymmetry": 0.13}, "Se2": {"Vzz_1e21_V_per_m2": 40.6, "asymmetry": 0.09}, "S": {"Vzz_1e21_V_per_m2": -14.7, "asymmetry": 0.53, "Vzz_axis": "at 90° to its shortest bond (to Ge)", "isotope": "33S", "quadrupole_coupling_size_MHz": 24.7, "highest_NQR_line_MHz": 12.9}}}, "ground_state": {"method": "r²SCAN+rVV10", "program": "dft", "energy_above_hull_meV_per_atom": 1, "magnetic_order": "none"}, "notes_on_the_results": {"notes": ["By Löwdin's projections, S's p orbital along the axis of Vzz holds 1.79 electrons, and the two across it 1.39 each on average. These counts move charge from anions to cations, so they compare only between sites with like neighbours, and to about 0.03 electron. In our tests such counts followed large changes of a gradient, but not always those of about 10%.", "Where the asymmetry is near 1, Vzz's sign and axis say little."]}, "run_times": {"this_property": ["r²SCAN+rVV10 single point with electric field gradients (12 atoms, 100 k-points): 16 s on 16 vCPUs (Intel Xeon).", "r²SCAN+rVV10 single point (12 atoms, 100 k-points): 26 s on 16 vCPUs (Intel Xeon).", "Together these used 11 vCPU-minutes."]}}